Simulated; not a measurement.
{"title": "A matched pair for the selective deposition of Mo: Mo(CO)₆, with no inhibitor, on TiC(100) and on SiO₂", "precursor": "Mo(CO)₆ [hexacarbonylmolybdenum]", "co-reactant": "H₂ [hydrogen]", "series": ["Selective deposition: Mo(CO)₆ [hexacarbonylmolybdenum], with no inhibitor, on two surfaces. The first is each member in turn, and the second is amorphous SiO₂ with 4.1 OH per nm²", "Selective deposition: each precursor, with no inhibitor, on two surfaces. The first is bare TiC(100), and the second is amorphous SiO₂ with 4.1 OH per nm²"], "method": "Plane-wave PAW DFT, on periodic slabs. Learned potentials quenched any glass and proposed the poses and paths, and r²SCAN+rVV10 refined the lowest, so it gives the structures, bond lengths and charges. The other functionals' energies are single points on those structures, with hybrids only where the slab has a gap. A lower pose or path may exist, and only a few sorts of first reaction were searched.", "known_errors": "Such calculations failed our test of whether they predict a measured selectivity. A kinetic rule, which we fixed beforehand, turned their energies into a call of growth on one surface, on the other, or with no selectivity. It was right for 22 of 50 published cases (44%), where always saying “no selectivity” is right for 25. Of the 25 selective cases it got 6 and had 3 backwards, and it called 9 of the other 25 selective. Where all the functionals agreed it was right for 19 of 38. On 24 further cases it got 11, as does that same guess. This tests the slabs, the energies and that rule together, and says nothing of any one energy's accuracy. The simpler comparisons of rates that are given here weren't tested themselves, and neither they nor the methods' agreement should be read as a forecast of whether or where a film grows. Each surface is one small, ideal patch, which is taken to stay as it is. A rate is that of the most reactive site that was found, however scarce, so a face with few such sites can seem as reactive as one with many. Steps, grain boundaries, dirt, later reactions, the precursor's decomposition in the gas and the growth of nuclei are left out, so a ratio of first steps' rates isn't a film's selectivity. This method's transition states missed our check against measurements: r²SCAN+rVV10 put 18 of 19, mostly of small molecules on silicon and metals, lower against the gas than experiments do, and was off by 0.38 eV on average (76% of their mean size, or 3.7 decades in a rate at 250 °C), and rev-vdW-DF2 by 0.30 eV (59%). A second check judged r²SCAN+rVV10's mean errors by pass marks that we fixed beforehand. Its measurements are mostly of small molecules, and its desorptions mostly of weakly bound ones, near 200 K. The 55 free-energy barriers to desorption from metals were 22% off, mostly too high, which passes, but is no better than guessing one value for all (rev-vdW-DF2 was 30% off, mostly too low, and misses). Without Au and Ag r²SCAN+rVV10's error is 32%, which would miss. The 31 on bare oxides and graphite were 18% off, which passes (rev-vdW-DF2 was 29% off, and misses). The 20 prefactors of desorption were 1.5 decades off, mostly too high, which only just passes, but is no better than guessing one value for all. The 16 free-energy barriers to a first reaction on metals were 26% off, mostly too low, which misses (rev-vdW-DF2 was 26% off, mostly too low, and misses). The 14 free-energy barriers to a layer's decomposition on metals were 51% off, mostly too high, which misses, and is no better than guessing one value for all (rev-vdW-DF2 was 50% off, and misses). The worst was four times too high, in a perfect layer that left its fragments no free site, and 3 more layers gave no value. The 10 chances that a precursor reacts at a collision were 4.2 decades off, too high in 8, which misses, and is no better than guessing one value for all (rev-vdW-DF2 was 4.0 decades off, too high in 8, and misses). About half of those references are our estimates from the dose that saturates a face, whereas the calculation is for its best site. The 12 chances that H₂ or CH₄ reacts at a collision with a metal were 1.6 decades off, too high in 12, which passes (rev-vdW-DF2 was 1.0 decades off, too high in 10, and passes). The 43 full layers' densities were 27% off, which misses. On metals the outcome was right for 42 of 43 molecules that react on heating, and 18 of 27 that leave whole, which misses. Another 5 of its slowest cases hadn't ended. No rate was checked for a precursor of Mo, Ru or Hf, on a native oxide, or for any precursor on a layer. The SiO₂ slab isn't in its lowest form. The values here count from the slab as it was prepared, unless they say otherwise.", "definitions": "Energies are electronic ones, in eV, with no zero-point term. A binding energy, a top and a reaction energy count from the surface and the molecule apart, and are negative where they lie lower. A reaction's top is its highest saddle, or what stands in for one, and its products may lie higher still. Its barrier is that top above the whole molecule's bound state, as it's given. No barrier was searched between that state and the gas or a path's start, so the desorption barrier is taken as the binding's size. A reaction's values are those of the site where its path was followed, and its product may lie lower at another. A table of the fastest reaction's rates takes each method's own fastest at each temperature. A star marks what is bound to the surface, and ·H a molecule or ligand that has taken up a hydrogen.", "rates": {"about": "Rates are by transition-state theory, from each named method's energies on r²SCAN+rVV10's structures, with a value for each temperature. The spread is the range of the methods' logarithms. rev-vdW-DF2 and optB88-vdW are close kin, so their agreement shows little. Gases are ideal, with their translation, rigid rotation, symmetry number and spin. Calculated vibrations are r²SCAN+rVV10's harmonic ones, of the whole molecule and of the surface's light atoms that it engages. A small imaginary one counts as real, and any under 50 cm⁻¹ is raised to that. Every site is taken to cover 0.2 nm², to match the calculated one, to ignore its neighbours and to trap each molecule that strikes it while it's empty. Desorption follows from that by detailed balance. “At once” marks a constant over kT/h, about 10¹³ s⁻¹, where this theory fails and no spread is given. A reaction's rate is how fast an unreacted site is converted for good, if that were its only reaction. A product can fall back until its by-product leaves, or until a further step uses it up, which is assumed to take a second. Only the time that a site spends unreacted is counted, so a rate can exceed that step's. The rate includes the wait for a molecule, so it can't exceed the collisions, and methods that all reach that limit may still differ on the barrier. Tunnelling, other conformers and a weakly bound molecule's free gliding are left out, so the spread isn't the whole error. These are single steps on an ideal face, and not rates of growth.", "celsius": [150, 250, 350], "pressures_Pa": {"precursor": 10, "co-reactant": 100}}, "surfaces": {"TiC(100)": {"is": "bare TiC(100)", "work_function_eV": {"r²SCAN+rVV10": 4.5}}, "SiO₂": {"is": "amorphous SiO₂ with 4.1 OH per nm²", "note": "This is one patch of 1.5 nm² of one glass, whose sites differ from each other and from other patches'. It has strained small rings, and hollows about 5 Å deep.", "slab's_band_edges_from_the_vacuum_eV": {"r²SCAN+rVV10": {"highest_filled": -8.15, "lowest_empty": -1.93}, "HSE06-D3(BJ)": {"highest_filled": -9.09, "lowest_empty": -1.75}}}}, "precursor_on_the_clean_surfaces": {"TiC(100)": {"cell": "1.21 nm², 104 atoms before the gas, 3×3 k-points and 540 eV", "whole_molecule": {"held_by": "2 bonds between its C and the face's C, 2 bonds between its O and the face's Ti, 3 bonds between its C and the face's Ti and 1 bond between its Mo and the face's C", "shortest_distances_Å": {"its C to the face's C": 1.39, "its O to the face's Ti": 2.04, "its C to the face's Ti": 2.31}, "its_most_stretched_bond": "C–O, by 14%", "bader_charge_of_the_bound_molecule_e": -1.08, "binding_energy_eV": {"r²SCAN+rVV10": -1.52, "rev-vdW-DF2": -1.18, "optB88-vdW": -1.19, "spread": "0.34 eV (22%)"}, "vibrations": "calculated", "desorption": {"log10_prefactor_per_second_at_250_C": 20.1, "log10_rate_constant_per_second": {"r²SCAN+rVV10": [2.9, 6.2, 8.4], "rev-vdW-DF2": [6.9, 9.5, 11.1], "optB88-vdW": [6.8, 9.4, 11.1], "spread": [4.0, 3.3, 2.7]}}}, "fastest_reaction_by_r²SCAN+rVV10_at_250_C": {"equation": "Mo(CO)₆ → Mo(CO)₅* + CO*", "doubts": ["Some of these results are doubtful; see the notes after them."], "sort": "scission of its Mo–CO bond", "lengths_at_its_top_Å": {"Mo–C, parting": 2.87}, "bader_charge_of_the_gas's_atoms_at_its_end_e": -1.63, "barrier_eV": {"r²SCAN+rVV10": 0.65, "rev-vdW-DF2": 0.69, "optB88-vdW": 0.63, "spread": "0.06 eV (9%)"}, "top_eV": {"r²SCAN+rVV10": -0.87, "rev-vdW-DF2": -0.49, "optB88-vdW": -0.56, "spread": "0.38 eV (44%)"}, "reaction_energy_eV": {"r²SCAN+rVV10": -1.77, "rev-vdW-DF2": -1.36, "optB88-vdW": -1.31, "spread": "0.46 eV (26%)"}, "vibrations": "calculated", "log10_prefactor_per_second_at_250_C": 14.1, "notes_on_the_results": {"doubts": ["By r²SCAN+rVV10 at 250 °C its product mostly falls back, so its rate rests on the assumed further step, and would be higher if that is quicker.", "Its saddle is very loose, or another motion's.", "Its reaction energy is that of a lower form of the product, to which no way was calculated."]}}, "log10_rate_of_the_fastest_reaction_per_site_per_second": {"r²SCAN+rVV10": [2.0, -0.5, -3.2], "rev-vdW-DF2": [-1.6, -4.5, -6.5], "optB88-vdW": [-5.0, -6.9]}}, "SiO₂": {"cell": "1.45 nm², 101 atoms before the gas, 1×1 k-points and 540 eV", "whole_molecule": {"held_by": "2 hydrogen bonds between its O and the face's H", "shortest_distances_Å": {"its O to the face's H": 1.9}, "bader_charge_of_the_bound_molecule_e": 0.0, "binding_energy_eV": {"r²SCAN+rVV10": -0.76, "rev-vdW-DF2": -0.64, "optB88-vdW": -0.95, "HSE06-D3(BJ)": -0.89}, "vibrations": "calculated", "desorption": {"log10_prefactor_per_second_at_250_C": 17.6, "log10_rate_constant_per_second": {"r²SCAN+rVV10": [9.9, 11.4, 12.3], "rev-vdW-DF2": [11.3, 12.5, "at once"], "optB88-vdW": [7.5, 9.5, 10.8], "HSE06-D3(BJ)": [8.3, 10.1, 11.3], "ωB97M-V": [9.6, 11.1, 12.2], "spread": [3.8, 3.0, null]}}}, "fastest_reaction_by_r²SCAN+rVV10_at_250_C": {"equation": "Mo(CO)₆ → Mo(CO)₅* + CO", "sort": "loss of its CO to the gas", "lengths_at_its_top_Å": {"Mo–C, parting": 3.02, "Mo–O, forming": 2.88}, "barrier_eV": {"r²SCAN+rVV10": 1.13, "rev-vdW-DF2": 1.16, "optB88-vdW": 1.09, "HSE06-D3(BJ)": 1.14, "ωB97M-V": 0.99, "spread": "0.17 eV (15%)"}, "top_eV": {"r²SCAN+rVV10": 0.37, "rev-vdW-DF2": 0.52, "optB88-vdW": 0.14, "HSE06-D3(BJ)": 0.25, "ωB97M-V": 0.22, "spread": "0.38 eV (103%)"}, "reaction_energy_with_the_by_product_in_the_gas_eV": {"r²SCAN+rVV10": 0.25, "rev-vdW-DF2": 0.41, "optB88-vdW": 0.06, "HSE06-D3(BJ)": 0.16, "ωB97M-V": 0.05, "spread": "0.36 eV (144%)"}, "desorption_barrier_of_the_by_product_eV": {"r²SCAN+rVV10": 0.11, "rev-vdW-DF2": 0.09, "optB88-vdW": 0.14, "HSE06-D3(BJ)": 0.12, "ωB97M-V": 0.11, "spread": "0.05 eV (45%)"}, "vibrations": "calculated", "log10_prefactor_per_second_at_250_C": 13.3}, "log10_rate_of_the_fastest_reaction_per_site_per_second": {"r²SCAN+rVV10": [-5.7, -4.7, -4.0], "rev-vdW-DF2": [-7.4, -6.1, -5.2], "optB88-vdW": [-2.9, -2.5, -2.1], "HSE06-D3(BJ)": [-4.2, -3.5, -3.0], "ωB97M-V": [-3.8, -3.2, -2.7], "spread": [4.5, 3.1]}}}, "co_reactant_on_the_clean_surface": {"TiC(100)": {"cell": "1.21 nm², 104 atoms before the gas, 3×3 k-points and 510 eV", "whole_molecule": {"held_by": "no bond or hydrogen bond, going by distances", "shortest_distances_Å": {"its H to the face's Ti": 2.24}, "bader_charge_of_the_bound_molecule_e": -0.02, "binding_energy_eV": {"r²SCAN+rVV10": -0.16, "rev-vdW-DF2": -0.13, "optB88-vdW": -0.13, "spread": "0.03 eV (19%)"}, "vibrations": "calculated", "desorption": {"log10_rate_constant_per_second": {"r²SCAN+rVV10": ["at once", "at once", "at once"], "rev-vdW-DF2": ["at once", "at once", "at once"], "optB88-vdW": ["at once", "at once", "at once"]}}}, "fastest_reaction_by_r²SCAN+rVV10_at_250_C": {"equation": "H₂ → H* + H*", "doubts": ["Some of these results are doubtful; see the notes after them."], "sort": "scission of its H–H bond", "lengths_at_its_top_Å": {"H–H, parting": 1.22}, "bader_charge_of_the_gas's_atoms_at_its_end_e": -0.03, "reaction_energy_eV": {"r²SCAN+rVV10": -1.02, "rev-vdW-DF2": -0.8, "optB88-vdW": -0.74, "spread": "0.28 eV (27%)"}, "vibrations": "calculated", "log10_prefactor_per_second_at_250_C": 11.7, "notes_on_the_results": {"doubts": ["Its reaction energy is that of a lower form of the product, to which no way was calculated."]}}}}, "co_reactant_on_what_the_precursor_leaves_at_250_C": {"SiO₂": {"the_fragment": "It's the product of Mo(CO)₆ → Mo(CO)₅* + CO. The fragment is taken as given. By r²SCAN+rVV10 at 250 °C and 10 Pa it forms at 10^-4.7 s⁻¹ for each site. An atom that is called the face's may be the fragment's.", "cell": "1.45 nm², 112 atoms before the gas, 1×1 k-points and 540 eV", "doubts": ["Some of these results are doubtful; see the notes after them."], "whole_molecule": {"held_by": "no bond or hydrogen bond, going by distances", "shortest_distances_Å": {"its H to the face's Si": 3.43}, "bader_charge_of_the_bound_molecule_e": 0.0, "binding_energy_eV": {"r²SCAN+rVV10": -0.07, "rev-vdW-DF2": -0.12, "optB88-vdW": -0.1, "HSE06-D3(BJ)": -0.1, "ωB97M-V": -0.05, "spread": "0.07 eV"}, "vibrations": "calculated", "desorption": {"log10_prefactor_per_second_at_250_C": 11.3, "log10_rate_constant_per_second": {"r²SCAN+rVV10": [11.5, 11.5, 11.5], "rev-vdW-DF2": [10.9, 11.0, 11.0], "optB88-vdW": [11.2, 11.2, 11.2], "HSE06-D3(BJ)": [11.1, 11.2, 11.2], "ωB97M-V": [11.7, 11.7, 11.6], "spread": [0.8, 0.7, 0.6]}}}, "fastest_reaction_by_r²SCAN+rVV10_at_250_C": {"equation": "Mo(CO)₅* + H₂ → Mo(CO)₅(H₂), which leaves the face", "sort": "displacement of the whole fragment from the face", "lengths_at_its_top_Å": {"Mo–O, parting": 3.05, "Mo–H, forming": 2.65}, "barrier_eV": {"r²SCAN+rVV10": 0.42, "rev-vdW-DF2": 0.44, "optB88-vdW": 0.45, "HSE06-D3(BJ)": 0.39, "ωB97M-V": 0.41, "spread": "0.06 eV (14%)"}, "top_eV": {"r²SCAN+rVV10": 0.35, "rev-vdW-DF2": 0.31, "optB88-vdW": 0.36, "HSE06-D3(BJ)": 0.29, "ωB97M-V": 0.36, "spread": "0.07 eV (20%)"}, "reaction_energy_with_the_by_product_in_the_gas_eV": {"r²SCAN+rVV10": 0.83, "rev-vdW-DF2": 0.69, "optB88-vdW": 1.06, "HSE06-D3(BJ)": 0.88, "ωB97M-V": 0.79, "spread": "0.37 eV (45%)"}, "desorption_barrier_of_the_by_product_eV": {"r²SCAN+rVV10": 0.82, "rev-vdW-DF2": 0.72, "optB88-vdW": 0.97, "HSE06-D3(BJ)": 0.97, "ωB97M-V": 0.81, "spread": "0.25 eV (30%)"}, "vibrations": "calculated", "log10_prefactor_per_second_at_250_C": 10.7}, "log10_rate_of_the_fastest_reaction_per_site_per_second": {"r²SCAN+rVV10": [0.0, 1.2, 1.9], "rev-vdW-DF2": [0.7, 1.6], "optB88-vdW": [-2.5, -0.1], "HSE06-D3(BJ)": [-0.3, 1.5, 2.3], "ωB97M-V": [0.1, 1.2, 1.9]}, "other_reactions": [{"equation": "Mo(CO)₅* + H₂ → Mo(CO)₄(H₂)* + CO", "doubts": ["Some of these results are doubtful; see the notes after them."], "r²SCAN+rVV10": {"top_eV": 1.08, "reaction_energy_with_the_by_product_in_the_gas_eV": 0.98}, "notes_on_the_results": {"doubts": ["Its saddle is DFT's version of a proposed path's top, and wasn't joined to the reactants and the product, so a higher one may lie on the way."]}}], "notes_on_the_results": {"doubts": ["D3's coefficients for Mo switch near these structures, by a step of about 0.08 eV for each such atom, so HSE06-D3(BJ)'s values are less sure."]}}}, "comparison": {"about": "These are calculated steps on ideal slabs, and no forecast of whether or where a film grows, even where the methods agree. A rule that we built on such steps called 22 of 50 published cases of selective deposition rightly (44%), where always saying “no selectivity” gets 25. What follows comes from the same states as the rates above. The precursor's uptake is how often an empty site gains it for at least a second. Where the bound molecule stays that long, every collision is assumed to count, less any that a calculated saddle before that state turns back. Otherwise it's the collisions times the chance of its likeliest reaction that leaves its central atom there. It has a range where a product can fall back or carry that atom off, or where the whole molecule, if it ignored its neighbours, would fill most sites but leaves within a second, as the further step that uses that state up takes a second or no time. Where r²SCAN+rVV10 has a by-product leave within that second, its calculated exit is the further step, and gives no range.", "log10_of_the_precursor's_uptake_on_TiC(100)_over_that_on_SiO₂": {"r²SCAN+rVV10": [8.9, "4.1 to 8.8", "0.8 to 7.8"], "rev-vdW-DF2": ["5.8 to 10.1", "1.6 to 7.8", "-1.3 to 6.3"], "optB88-vdW": ["0.7 to 6.3", "-2.6 to 4.8", "-4.8 to 3.8"], "spread": [8.2, 6.7, 5.6]}, "at_250_C": "By r²SCAN+rVV10, on TiC(100) the precursor is taken up by reacting (Mo(CO)₆ → Mo(CO)₅* + CO*), at about 10^-1 s⁻¹, or at about 10^4 s⁻¹ if that product, which can fall back, is used up at once. On TiC(100) that reaction may have an easier way than the one that is given, so the rate may be too low. On SiO₂ the precursor is taken up by reacting (Mo(CO)₆ → Mo(CO)₅* + CO), at about 10^-5 s⁻¹. Its calculated uptake is at least tenfold faster on TiC(100) by r²SCAN+rVV10 and rev-vdW-DF2, but left undecided between the two by optB88-vdW."}, "run_times": {"about": "Measured hours of all the calculations that this pair draws on, most of which other records share. A card is a GPU.", "programs": ["dft", "dft", "PET-MAD-S 1.6.0", "simple-dftd3 1.7"], "r²SCAN+rVV10": {"core_hours": 644.44}, "rev-vdW-DF2": {"core_hours": 52.69}, "optB88-vdW": {"core_hours": 54.34}, "HSE06-D3(BJ)": {"core_hours": 7.72, "card_hours": 0.04}, "ωB97M-V": {"core_hours": 40.62, "card_hours": 0.08}, "searches, and other runs": {"core_hours": 144.9, "card_hours": 0.1}}}